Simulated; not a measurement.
{"material": "amorphous SiO₂/largely crystalline HfO₂ with an oxide layer of 75% Ba and 25% Ag", "family": "dipole layers between amorphous silica and largely crystalline hafnia", "design": {"dopant": "Ba", "codopant": "Ag", "share": 25}, "added_cations_1e14_per_cm2": {"Ag": 1.81, "Ba": 5.44}, "method": "Learned potentials made this structure. NEP89 quenched the two films, and PET-MAD relaxed them, and then, with every mass set to 25 u, melted the middle of the stack at 5000 K, held it at 3200 K for 4.5 ps, cooled it to 1400 K in 9 ps and then to 100 K, and relaxed it. r²SCAN at 500 eV (PAW, Γ point, dipole correction) then relaxed it for up to 12 steps, towards 0.12 eV/Å. Atoms tagged 0 stayed where the potentials put them, and those tagged 2 moved as one body. The undoped stacks' and crystalline oxides' values were calculated beforehand in the DFT code, with the same PAW files. A threshold shift is the vacuum step of a blank, which is the same stack with a layer of HfO₂, less this stack's.", "check_against_measurements": "This method missed its check: for six elements, differences between mean shifts were 0.32 V off, where 0.25 was allowed and predicting no change gives 0.44. That supports a large change's direction, and not its size. The other quantities are unchecked. No measured shift was compared for Ag. No measured shift was compared for Ba.", "limits": "There is no silicon channel, gate metal or fixed charge, and the layer was put at the interface by hand. The potentials have no explicit long-range electrostatics. PET-MAD's energies favour large dipoles more than r²SCAN's do, so it probably exaggerates differences between layers. The slab's free faces can set its gap. The melt's height is fixed by an assumed volume for each oxide, which the added thickness mostly repeats.", "note": "This is one small glass. Its step scatters from glass to glass by 0.6 to 1.2 V, depending on the layer, so only the mean of many is a prediction. A state's shares are as the DFT code divides it among the atoms, and another division would give other shares.", "zero_of_the_shifts": "The blank only adds HfO₂ to HfO₂, which should shift nothing, yet its vacuum step lies 0.26 ± 0.05 V from that of the stack with no layer, for an unknown cause. So the zero of these shifts is unsure by about that much, and those from the blank were mostly more negative than the measured ones.", "threshold_shift_of_all_cells_V": {"mean": -1.365, "standard_error": 0.095, "cells": 126, "mean_from_the_stack_with_no_layer": -1.102}, "r2SCAN": {"vacuum_step_hafnia_less_silica_eV": 0.134, "slab_gap_eV": 3.673, "highest_filled_state_shares": {"O": 0.47, "Si": 0.0, "Hf": 0.03, "Ba": 0.01, "Ag": 0.49}, "lowest_empty_state_shares": {"O": 0.59, "Si": 0.09, "Hf": 0.09, "Ba": 0.09, "Ag": 0.14}, "threshold_shift_V": -1.15, "largest_force_left_eV_per_angstrom": 0.109, "dopants": {"Ag": {"effective_coordination_number": 3.39, "oxygen_bond_angstrom": 2.295, "share_of_its_oxygens_on_Si": 0.25, "share_of_its_oxygens_on_Hf": 0.88}, "Ba": {"effective_coordination_number": 5.53, "oxygen_bond_angstrom": 2.69, "share_of_its_oxygens_on_Si": 0.56, "share_of_its_oxygens_on_Hf": 0.59}}, "Si_O_Si_bridges": 42, "oxygens_on_one_Si": 12, "O_O_bonds": 0}, "structure_from_the_learned_potentials": {"cell_angstrom": [10.5, 10.5, 30.0], "elements": "O Si O O O Si Si Si Si O O Si O O O O Si O O O O O O Si O Si O O O O O Si O O O O Si O O Si O O Si O Si Si O O O Si Si Si Si O Si Si O Si O O O Si Si O O O O O O O O O O Hf O O O Hf Hf Hf O O O Hf O O O O Hf Hf Hf Hf O Hf Hf O O O O O Hf Hf O O O Hf Hf Hf O O O O O O O Hf O O O O O O O Hf O O Hf Hf Hf O O Hf O O O O Hf O O O O O O Hf Ba O Ba O O O Ba O O O Ba Ba Ba Ag Ag", "tags": "100111011111110000011000110101110111101010111000010100011101000001110001222211122121211111112122112221212221222211121112211212122111221122112212111111111111111", "positions_angstrom": [[4.187, 2.225, 13.305], [4.524, 10.298, 6.134], [1.972, 4.996, 6.68], [3.667, 0.383, 10.128], [3.05, 6.435, 10.782], [9.317, 4.008, 14.18], [3.104, 3.962, 7.25], [7.071, 6.993, 14.907], [4.817, 10.418, 11.242], [1.179, 9.253, 9.814], [6.863, 6.375, 13.347], [3.855, 0.809, 14.048], [0.464, 6.996, 16.674], [9.321, 0.404, 14.835], [4.598, 0.019, 7.772], [3.506, 0.895, 5.471], [0.924, 6.164, 7.145], [7.426, 4.479, 6.527], [9.435, 8.549, 8.844], [8.824, 3.99, 20.897], [7.568, 2.725, 10.379], [1.912, 10.171, 7.076], [0.801, 6.593, 8.714], [9.848, 1.529, 6.478], [6.269, 8.356, 15.025], [7.287, 5.04, 12.497], [3.828, 8.836, 5.91], [8.351, 1.347, 12.498], [4.62, 3.964, 6.583], [1.512, 4.672, 10.979], [4.05, 3.905, 11.21], [0.32, 7.947, 9.584], [3.237, 8.404, 8.429], [10.186, 2.694, 13.81], [10.245, 4.981, 15.12], [1.748, 6.774, 13.053], [4.572, 3.736, 12.79], [7.57, 10.186, 7.727], [0.286, 0.36, 12.614], [2.565, 8.672, 6.954], [6.179, 0.738, 11.248], [9.697, 3.078, 6.885], [9.69, 1.152, 13.452], [4.208, 10.227, 12.747], [9.694, 6.171, 16.138], [2.15, 1.126, 6.354], [9.974, 0.565, 7.791], [9.91, 5.659, 6.761], [6.497, 2.114, 7.114], [3.046, 4.837, 10.324], [7.138, 0.727, 6.544], [7.696, 1.276, 11.047], [8.919, 4.444, 7.233], [8.658, 4.427, 8.852], [4.135, 9.626, 9.057], [7.349, 4.196, 9.755], [5.084, 9.047, 10.31], [1.495, 6.282, 11.568], [6.092, 4.233, 8.729], [4.71, 0.519, 15.418], [2.488, 2.455, 7.25], [8.942, 10.105, 8.61], [6.124, 3.7, 7.186], [1.508, 7.546, 6.471], [8.492, 1.073, 5.699], [7.171, 5.33, 10.891], [8.632, 0.342, 10.054], [0.204, 7.124, 11.009], [3.309, 4.565, 8.715], [6.03, 0.002, 5.598], [0.724, 1.404, 5.621], [8.72, 5.622, 17.272], [3.594, 2.713, 22.711], [5.345, 3.829, 22.992], [0.098, 5.24, 22.511], [5.338, 5.2, 24.461], [5.298, 6.412, 19.957], [6.936, 10.391, 20.336], [6.973, 5.455, 20.46], [7.097, 1.246, 24.102], [7.095, 10.49, 22.52], [10.274, 1.541, 19.454], [1.844, 10.45, 24.474], [5.386, 2.663, 19.187], [7.092, 7.964, 22.703], [5.332, 9.199, 20.836], [1.94, 9.253, 20.952], [1.963, 1.908, 17.331], [1.786, 7.888, 18.059], [3.693, 10.4, 20.302], [1.638, 2.729, 19.237], [3.12, 0.285, 16.841], [3.583, 5.24, 22.511], [8.858, 2.906, 19.121], [8.848, 3.828, 22.995], [8.841, 5.203, 24.462], [5.236, 1.232, 20.643], [5.375, 3.996, 20.836], [8.85, 10.451, 24.472], [5.345, 10.451, 24.475], [5.342, 9.081, 23.002], [3.441, 5.488, 20.031], [3.592, 10.489, 22.518], [3.245, 9.311, 18.579], [0.097, 2.713, 22.713], [3.588, 6.491, 24.096], [1.845, 3.831, 22.999], [0.289, 10.274, 20.361], [0.096, 10.491, 22.514], [0.091, 7.965, 22.706], [5.348, 2.393, 24.522], [1.837, 7.644, 24.526], [3.486, 3.74, 18.941], [0.116, 4.115, 18.884], [7.08, 4.228, 18.869], [3.596, 1.244, 24.102], [8.756, 6.46, 20.232], [0.332, 9.102, 18.746], [8.85, 4.716, 12.775], [1.848, 2.393, 24.529], [5.343, 7.641, 24.524], [7.291, 1.65, 19.339], [2.398, 0.644, 14.686], [7.09, 6.494, 24.091], [1.574, 6.593, 19.918], [7.088, 5.239, 22.507], [7.244, 4.217, 16.724], [8.843, 9.081, 22.998], [0.097, 1.242, 24.102], [2.073, 1.182, 20.342], [7.908, 3.732, 14.893], [0.005, 5.452, 20.431], [7.099, 2.714, 22.708], [8.838, 7.643, 24.523], [7.061, 9.545, 18.525], [1.799, 4.119, 20.849], [1.841, 9.081, 22.999], [3.59, 7.964, 22.712], [5.592, 3.142, 17.069], [2.334, 8.959, 16.353], [1.842, 5.201, 24.473], [8.846, 2.394, 24.529], [8.853, 9.668, 20.855], [0.091, 6.495, 24.096], [0.628, 8.856, 14.37], [8.602, 2.717, 17.174], [4.296, 7.343, 13.117], [8.712, 7.132, 15.163], [6.202, 3.849, 12.727], [6.348, 5.92, 15.923], [1.098, 1.108, 10.45], [3.987, 4.839, 13.767], [3.249, 6.338, 18.099], [4.321, 1.028, 18.347], [5.382, 7.834, 17.745], [7.166, 0.535, 16.36], [3.33, 4.318, 16.255], [8.717, 8.068, 18.692], [0.045, 1.667, 16.313]]}, "structure_after_r2SCAN": {"cell_angstrom": [10.5, 10.5, 30.0], "elements": "O Si O O O Si Si Si Si O O Si O O O O Si O O O O O O Si O Si O O O O O Si O O O O Si O O Si O O Si O Si Si O O O Si Si Si Si O Si Si O Si O O O Si Si O O O O O O O O O O Hf O O O Hf Hf Hf O O O Hf O O O O Hf Hf Hf Hf O Hf Hf O O O O O Hf Hf O O O Hf Hf Hf O O O O O O O Hf O O O O O O O Hf O O Hf Hf Hf O O Hf O O O O Hf O O O O O O Hf Ba O Ba O O O Ba O O O Ba Ba Ba Ag Ag", "tags": "100111011111110000011000110101110111101010111000010100011101000001110001222211122121211111112122112221212221222211121112211212122111221122112212111111111111111", "positions_angstrom": [[4.175, 2.022, 13.236], [4.524, 10.298, 6.134], [1.972, 4.996, 6.68], [3.658, 0.295, 10.171], [3.12, 6.361, 10.83], [9.428, 3.682, 13.898], [3.104, 3.962, 7.25], [7.266, 6.686, 14.899], [4.9, 10.3, 11.177], [1.186, 9.29, 9.715], [6.937, 6.182, 13.343], [3.934, 0.548, 13.92], [0.73, 6.489, 16.438], [9.393, 0.144, 14.701], [4.598, 0.019, 7.772], [3.506, 0.895, 5.471], [0.924, 6.164, 7.145], [7.426, 4.479, 6.527], [9.435, 8.549, 8.844], [9.069, 3.435, 20.627], [7.621, 2.71, 10.374], [1.912, 10.171, 7.076], [0.801, 6.593, 8.714], [9.848, 1.529, 6.478], [6.512, 8.063, 15.146], [7.292, 4.876, 12.441], [3.828, 8.836, 5.91], [8.281, 1.139, 12.482], [4.62, 3.964, 6.583], [1.513, 4.648, 10.921], [4.007, 3.744, 11.169], [0.34, 7.967, 9.572], [3.237, 8.404, 8.429], [10.303, 2.385, 13.461], [10.41, 4.601, 14.815], [1.746, 6.602, 13.072], [4.575, 3.553, 12.725], [7.57, 10.186, 7.727], [0.194, -0.017, 12.416], [2.565, 8.672, 6.954], [6.151, 0.764, 11.13], [9.697, 3.078, 6.885], [9.692, 0.851, 13.29], [4.371, 9.987, 12.668], [9.921, 5.718, 15.923], [2.15, 1.126, 6.354], [9.974, 0.565, 7.791], [9.91, 5.659, 6.761], [6.497, 2.114, 7.114], [3.071, 4.786, 10.33], [7.138, 0.727, 6.544], [7.683, 1.241, 11.01], [8.919, 4.444, 7.233], [8.658, 4.427, 8.852], [4.135, 9.626, 9.057], [7.351, 4.171, 9.746], [5.204, 9.03, 10.163], [1.551, 6.235, 11.549], [6.092, 4.233, 8.729], [4.836, 0.21, 15.23], [2.488, 2.455, 7.25], [8.942, 10.105, 8.61], [6.124, 3.7, 7.186], [1.508, 7.546, 6.471], [8.492, 1.073, 5.699], [7.129, 5.291, 10.873], [8.641, 0.338, 10.033], [0.311, 7.169, 11.015], [3.309, 4.565, 8.715], [6.03, 0.002, 5.598], [0.724, 1.404, 5.621], [8.995, 5.098, 17.059], [3.839, 2.136, 22.442], [5.589, 3.253, 22.723], [0.342, 4.663, 22.241], [5.582, 4.624, 24.192], [5.524, 5.851, 19.801], [7.199, 9.864, 20.092], [7.23, 4.91, 20.224], [7.342, 0.67, 23.833], [7.34, 9.913, 22.251], [10.504, 0.992, 19.201], [2.088, 9.874, 24.205], [5.642, 2.123, 18.952], [7.336, 7.387, 22.434], [5.58, 8.649, 20.526], [2.173, 8.68, 20.676], [2.202, 1.351, 17.145], [2.059, 7.313, 17.805], [3.928, 9.853, 20.077], [1.859, 2.176, 19.039], [3.35, -0.268, 16.658], [3.827, 4.664, 22.242], [9.104, 2.377, 18.845], [9.093, 3.252, 22.726], [9.086, 4.626, 24.193], [5.459, 0.697, 20.398], [5.618, 3.439, 20.578], [9.094, 9.874, 24.203], [5.59, 9.875, 24.206], [5.587, 8.505, 22.733], [3.688, 4.906, 19.824], [3.836, 9.912, 22.249], [3.424, 8.797, 18.327], [0.342, 2.137, 22.444], [3.833, 5.915, 23.827], [2.09, 3.254, 22.73], [0.525, 9.707, 20.082], [0.341, 9.914, 22.245], [0.335, 7.388, 22.437], [5.593, 1.817, 24.253], [2.082, 7.067, 24.256], [3.724, 3.16, 18.728], [0.365, 3.57, 18.624], [7.32, 3.697, 18.63], [3.84, 0.667, 23.833], [8.996, 5.922, 19.994], [0.611, 8.603, 18.406], [8.866, 4.474, 12.575], [2.092, 1.816, 24.26], [5.587, 7.064, 24.255], [7.538, 1.122, 19.094], [2.488, 0.226, 14.517], [7.334, 5.917, 23.822], [1.801, 6.042, 19.645], [7.332, 4.663, 22.237], [7.44, 3.764, 16.509], [9.087, 8.505, 22.729], [0.341, 0.666, 23.833], [2.304, 0.62, 20.11], [8.054, 3.356, 14.653], [0.234, 4.912, 20.174], [7.343, 2.138, 22.439], [9.083, 7.067, 24.254], [7.399, 9.023, 18.312], [2.034, 3.573, 20.599], [2.085, 8.505, 22.73], [3.835, 7.388, 22.443], [5.813, 2.656, 16.842], [2.785, 8.307, 16.005], [2.086, 4.625, 24.204], [9.09, 1.817, 24.26], [9.108, 9.098, 20.586], [0.335, 5.919, 23.827], [0.606, 8.578, 14.302], [8.8, 2.249, 16.903], [4.187, 7.207, 13.721], [8.918, 6.771, 15.068], [6.199, 3.68, 12.644], [6.576, 5.553, 15.863], [1.124, 1.116, 10.491], [4.003, 4.624, 13.741], [3.515, 5.772, 17.881], [4.637, 0.43, 18.071], [5.63, 7.369, 17.74], [7.273, 0.073, 16.225], [3.468, 3.733, 16.114], [9.02, 7.493, 18.368], [0.261, 1.204, 16.157]]}, "run_times": ["melt and quench of 2 cells with the learned potential PET-MAD, 64 runs (159 atoms): 2,078 to 5,082 s each on 4 vCPUs (AMD EPYC, Intel Xeon).", "r²SCAN relaxation, 126 runs (159 atoms): 127 to 819 s each on 16 vCPUs (AMD EPYC, Intel Xeon).", "HSE06 single point, 4 runs (159 atoms): 568 to 1,014 s each on 16 vCPUs (AMD EPYC, Intel Xeon)."]}